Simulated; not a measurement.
{"material": "amorphous Al₀.₆Ga₀.₄O₀.₉₁N₀.₃₉ on GaN", "family": "amorphous insulators on GaN and silicon carbide", "design": {"channel": "GaN", "host": "Al", "guest": "Ga", "share": 0.4, "nitrogen": 0.3}, "what": "one periodic stack of amorphous Al₀.₆Ga₀.₄O₀.₉₁N₀.₃₉ and GaN(0001), with two interfaces", "formula": "Al36Ga144H18N146O60", "method": "Quenched from the melt with the learned potential PET-MAD, and partly relaxed in r²SCAN with the channel's inner planes held. The barriers use this stack's line-up, HSE06 edges for the channel, and dielectric-dependent PBE0 edges for the vibrating glass. The channel is two mirrored halves, whose backs are capped with hydrogen and face each other across a gap.", "check_against_measurements": {"summary": "Barriers for holes were compared with 18 photoemission values from three groups, mostly of simple oxides on GaN. A change of insulator within one group's values was 0.63 eV off, against 1.03 eV for predicting no change, but among the metal oxides alone it was hardly better than predicting no change. Barriers for electrons failed the same check (1.6 eV off, no better than no change), and oxynitrides, the interface's own dipole and the other properties are unchecked.", "properties": {"barrier for holes": {"bar": "missed, with an error in a change of 0.63 eV, where 0.5 was allowed and predicting no change gives 1.03", "least_change_taken_as_resolved": "0.65 eV"}}, "failed": {"barrier for electrons": "an error in a change of 1.63 eV, against a bar of 0.50 and 1.60 for predicting no change"}}, "known_limit": "Against 12 measured cases on GaN and SiC, ten of this method's conduction edges were within about 0.8 eV, as often high as low. MgO's was about 3 eV too low, and that of an oxide of Al and Ti 1.5 eV too high. So a change in the barrier for electrons between insulators was no better than predicting none.", "caveats": ["By our own rule, a cell is partly crystallised if its cations' strongest Bragg peak is over half a perfect crystal's. Glassy ones have 0.15 to 0.4 of it, and some lie between.", "The hybrid's gaps of these glasses can miss those of real films by about 2 eV either way. Silica's is 9.9 eV against a measured 8.9 (Afanas'ev and Stesmans, 2000), and MgO's barriers on GaN are 2.3 eV for holes and 0.1 for electrons, against a measured 1.2 and 2.8 (Supardan and colleagues, 2019)."], "against_photoemission": "This very pair wasn't compared. In the check's Al₂O₃ on GaN, the insulator's conduction edge over the channel's valence edge is 0.13 eV above the median of 3 series of measurements (whose values span 0.8 eV), and the barrier for holes is within 0.1 eV of the median of 2 series of measurements (whose values span 0.8 eV). In the check's Al₀.₆₄Ti₀.₃₆O₁.₆₈ on GaN, the insulator's conduction edge over the channel's valence edge is 1.55 eV above one group's measured value, and the barrier for holes is 0.66 eV above one group's measured value. Nitrogen moves the valence edge, and this design may miss by another amount.", "quench_ps": 13.8, "partly_crystallised": false, "strongest_bragg_peak_of_the_cations": 0.293, "barriers_ev": {"electrons": 1.38, "holes": -0.179}, "r2scan_gap_at_one_k_point_ev": 0.801, "largest_force_left_ev_angstrom": 0.042, "structure_from_learned_potential": {"lattice_angstrom": [[9.567, 5.524, 0.0], [-9.567, 5.524, 0.0], [0.0, 0.0, 48.296]], "sites_fractional": [["Ga", 0.9964, 0.4975, 0.581], ["Ga", 0.1671, 0.8361, 0.5792], ["Ga", 0.003, 0.0046, 0.5802], ["Ga", 0.1699, 0.337, 0.5812], ["Ga", 0.3337, 0.6695, 0.5781], ["Ga", 0.3365, 0.1721, 0.5811], ["Ga", 0.5009, 0.5026, 0.5821], ["Ga", 0.6683, 0.8351, 0.5798], ["Ga", 0.5024, 0.0028, 0.5804], ["Ga", 0.6659, 0.3361, 0.5813], ["Ga", 0.8342, 0.6681, 0.58], ["Ga", 0.837, 0.1703, 0.5809], ["N", 0.1643, 0.6668, 0.5677], ["N", 0.3351, 0.003, 0.5684], ["N", 0.1696, 0.17, 0.5675], ["N", 0.3344, 0.5037, 0.5671], ["N", 0.5012, 0.8358, 0.5673], ["N", 0.5016, 0.3357, 0.5672], ["N", 0.6685, 0.669, 0.5678], ["N", 0.8348, 0.0024, 0.5674], ["N", 0.6686, 0.1698, 0.568], ["N", 0.8328, 0.5008, 0.5675], ["N", 0.0005, 0.8359, 0.5672], ["N", 0.0023, 0.3357, 0.5673], ["Ga", 0.1657, 0.6658, 0.5268], ["Ga", 0.3337, 0.001, 0.5272], ["Ga", 0.1673, 0.1674, 0.5271], ["Ga", 0.3335, 0.4995, 0.5269], ["Ga", 0.5005, 0.834, 0.5266], ["Ga", 0.5004, 0.3338, 0.5272], ["Ga", 0.6665, 0.6665, 0.5272], ["Ga", 0.8338, 0.0007, 0.527], ["Ga", 0.6674, 0.1677, 0.5273], ["Ga", 0.8329, 0.4996, 0.5271], ["Ga", 0.9995, 0.8336, 0.5268], ["Ga", 0.0005, 0.3335, 0.5271], ["N", 0.0, 0.5, 0.5139], ["N", 0.1667, 0.8333, 0.5139], ["N", 0.0, 0.0, 0.5139], ["N", 0.1667, 0.3333, 0.5139], ["N", 0.3333, 0.6667, 0.5139], ["N", 0.3333, 0.1667, 0.5139], ["N", 0.5, 0.5, 0.5139], ["N", 0.6667, 0.8333, 0.5139], ["N", 0.5, 0.0, 0.5139], ["N", 0.6667, 0.3333, 0.5139], ["N", 0.8333, 0.6667, 0.5139], ["N", 0.8333, 0.1667, 0.5139], ["Ga", 0.0, 0.5, 0.4734], ["Ga", 0.1667, 0.8333, 0.4734], ["Ga", 0.0, 0.0, 0.4734], ["Ga", 0.1667, 0.3333, 0.4734], ["Ga", 0.3333, 0.6667, 0.4734], ["Ga", 0.3333, 0.1667, 0.4734], ["Ga", 0.5, 0.5, 0.4734], ["Ga", 0.6667, 0.8333, 0.4734], ["Ga", 0.5, 0.0, 0.4734], ["Ga", 0.6667, 0.3333, 0.4734], ["Ga", 0.8333, 0.6667, 0.4734], ["Ga", 0.8333, 0.1667, 0.4734], ["N", 0.1667, 0.6667, 0.4601], ["N", 0.3333, 1.0, 0.4601], ["N", 0.1667, 0.1667, 0.4601], ["N", 0.3333, 0.5, 0.4601], ["N", 0.5, 0.8333, 0.4601], ["N", 0.5, 0.3333, 0.4601], ["N", 0.6667, 0.6667, 0.4601], ["N", 0.8333, 1.0, 0.4601], ["N", 0.6667, 0.1667, 0.4601], ["N", 0.8333, 0.5, 0.4601], ["N", 0.0, 0.8333, 0.4601], ["N", 1.0, 0.3333, 0.4601], ["Ga", 0.1667, 0.6667, 0.4196], ["Ga", 0.3333, 1.0, 0.4196], ["Ga", 0.1667, 0.1667, 0.4196], ["Ga", 0.3333, 0.5, 0.4196], ["Ga", 0.5, 0.8333, 0.4196], ["Ga", 0.5, 0.3333, 0.4196], ["Ga", 0.6667, 0.6667, 0.4196], ["Ga", 0.8333, 1.0, 0.4196], ["Ga", 0.6667, 0.1667, 0.4196], ["Ga", 0.8333, 0.5, 0.4196], ["Ga", 0.0, 0.8333, 0.4196], ["Ga", 1.0, 0.3333, 0.4196], ["N", 0.0, 0.5, 0.4064], ["N", 0.1667, 0.8333, 0.4064], ["N", 0.0, 0.0, 0.4064], ["N", 0.1667, 0.3333, 0.4064], ["N", 0.3333, 0.6667, 0.4064], ["N", 0.3333, 0.1667, 0.4064], ["N", 0.5, 0.5, 0.4064], ["N", 0.6667, 0.8333, 0.4064], ["N", 0.5, 0.0, 0.4064], ["N", 0.6667, 0.3333, 0.4064], ["N", 0.8333, 0.6667, 0.4064], ["N", 0.8333, 0.1667, 0.4064], ["Ga", 0.0, 0.5, 0.3658], ["Ga", 0.1667, 0.8333, 0.3658], ["Ga", 0.0, 0.0, 0.3658], ["Ga", 0.1667, 0.3333, 0.3658], ["Ga", 0.3333, 0.6667, 0.3658], ["Ga", 0.3333, 0.1667, 0.3658], ["Ga", 0.5, 0.5, 0.3658], ["Ga", 0.6667, 0.8333, 0.3658], ["Ga", 0.5, 0.0, 0.3658], ["Ga", 0.6667, 0.3333, 0.3658], ["Ga", 0.8333, 0.6667, 0.3658], ["Ga", 0.8333, 0.1667, 0.3658], ["N", 0.1667, 0.6667, 0.3526], ["N", 0.3333, 1.0, 0.3526], ["N", 0.1667, 0.1667, 0.3526], ["N", 0.3333, 0.5, 0.3526], ["N", 0.5, 0.8333, 0.3526], ["N", 0.5, 0.3333, 0.3526], ["N", 0.6667, 0.6667, 0.3526], ["N", 0.8333, 1.0, 0.3526], ["N", 0.6667, 0.1667, 0.3526], ["N", 0.8333, 0.5, 0.3526], ["N", 0.0, 0.8333, 0.3526], ["N", 1.0, 0.3333, 0.3526], ["H", 0.3333, 1.0, 0.3315], ["H", 0.1667, 0.1667, 0.3315], ["H", 0.3333, 0.5, 0.3315], ["H", 0.5, 0.8333, 0.3315], ["H", 0.6667, 0.6667, 0.3315], ["H", 0.6667, 0.1667, 0.3315], ["H", 0.8333, 0.5, 0.3315], ["H", 0.0, 0.8333, 0.3315], ["H", 1.0, 0.3333, 0.3315], ["Ga", 0.9965, 0.4974, 0.0007], ["Ga", 0.1678, 0.8308, 0.9977], ["Ga", 0.0033, 0.0011, 0.9999], ["Ga", 0.1633, 0.335, 0.0001], ["Ga", 0.3369, 0.6677, 0.0025], ["Ga", 0.3374, 0.1646, 0.9988], ["Ga", 0.4978, 0.4953, 0.9976], ["Ga", 0.6707, 0.8369, 0.9993], ["Ga", 0.5037, 0.0008, 0.0008], ["Ga", 0.6655, 0.3293, 0.0022], ["Ga", 0.8294, 0.6646, 0.0006], ["Ga", 0.8341, 0.161, 0.0001], ["N", 0.1646, 0.6642, 0.0127], ["N", 0.3296, 0.9971, 0.0132], ["N", 0.1711, 0.1699, 0.0117], ["N", 0.3327, 0.4972, 0.0131], ["N", 0.5036, 0.8336, 0.0143], ["N", 0.4985, 0.3311, 0.0129], ["N", 0.6626, 0.6632, 0.0131], ["N", 0.8387, 0.0004, 0.0142], ["N", 0.6719, 0.1665, 0.0141], ["N", 0.832, 0.4994, 0.0139], ["N", 0.0013, 0.8317, 0.0115], ["N", 0.9973, 0.3317, 0.0135], ["Ga", 0.1662, 0.6668, 0.0536], ["Ga", 0.3324, 0.9994, 0.0534], ["Ga", 0.1679, 0.1673, 0.0532], ["Ga", 0.334, 0.4993, 0.0536], ["Ga", 0.5014, 0.8339, 0.0541], ["Ga", 0.4992, 0.3334, 0.0536], ["Ga", 0.6655, 0.6662, 0.0533], ["Ga", 0.8337, 0.9999, 0.054], ["Ga", 0.6675, 0.1662, 0.0542], ["Ga", 0.8333, 0.5001, 0.0541], ["Ga", 0.0005, 0.8331, 0.0531], ["Ga", 0.9995, 0.3327, 0.0539], ["N", 0.0, 0.5, 0.067], ["N", 0.1667, 0.8333, 0.067], ["N", 0.0, 0.0, 0.067], ["N", 0.1667, 0.3333, 0.067], ["N", 0.3333, 0.6667, 0.067], ["N", 0.3333, 0.1667, 0.067], ["N", 0.5, 0.5, 0.067], ["N", 0.6667, 0.8333, 0.067], ["N", 0.5, 0.0, 0.067], ["N", 0.6667, 0.3333, 0.067], ["N", 0.8333, 0.6667, 0.067], ["N", 0.8333, 0.1667, 0.067], ["Ga", 0.0, 0.5, 0.1076], ["Ga", 0.1667, 0.8333, 0.1076], ["Ga", 0.0, 0.0, 0.1076], ["Ga", 0.1667, 0.3333, 0.1076], ["Ga", 0.3333, 0.6667, 0.1076], ["Ga", 0.3333, 0.1667, 0.1076], ["Ga", 0.5, 0.5, 0.1076], ["Ga", 0.6667, 0.8333, 0.1076], ["Ga", 0.5, 0.0, 0.1076], ["Ga", 0.6667, 0.3333, 0.1076], ["Ga", 0.8333, 0.6667, 0.1076], ["Ga", 0.8333, 0.1667, 0.1076], ["N", 0.1667, 0.6667, 0.1208], ["N", 0.3333, 1.0, 0.1208], ["N", 0.1667, 0.1667, 0.1208], ["N", 0.3333, 0.5, 0.1208], ["N", 0.5, 0.8333, 0.1208], ["N", 0.5, 0.3333, 0.1208], ["N", 0.6667, 0.6667, 0.1208], ["N", 0.8333, 1.0, 0.1208], ["N", 0.6667, 0.1667, 0.1208], ["N", 0.8333, 0.5, 0.1208], ["N", 0.0, 0.8333, 0.1208], ["N", 1.0, 0.3333, 0.1208], ["Ga", 0.1667, 0.6667, 0.1613], ["Ga", 0.3333, 1.0, 0.1613], ["Ga", 0.1667, 0.1667, 0.1613], ["Ga", 0.3333, 0.5, 0.1613], ["Ga", 0.5, 0.8333, 0.1613], ["Ga", 0.5, 0.3333, 0.1613], ["Ga", 0.6667, 0.6667, 0.1613], ["Ga", 0.8333, 1.0, 0.1613], ["Ga", 0.6667, 0.1667, 0.1613], ["Ga", 0.8333, 0.5, 0.1613], ["Ga", 0.0, 0.8333, 0.1613], ["Ga", 1.0, 0.3333, 0.1613], ["N", 0.0, 0.5, 0.1746], ["N", 0.1667, 0.8333, 0.1746], ["N", 0.0, 0.0, 0.1746], ["N", 0.1667, 0.3333, 0.1746], ["N", 0.3333, 0.6667, 0.1746], ["N", 0.3333, 0.1667, 0.1746], ["N", 0.5, 0.5, 0.1746], ["N", 0.6667, 0.8333, 0.1746], ["N", 0.5, 0.0, 0.1746], ["N", 0.6667, 0.3333, 0.1746], ["N", 0.8333, 0.6667, 0.1746], ["N", 0.8333, 0.1667, 0.1746], ["Ga", 0.0, 0.5, 0.2151], ["Ga", 0.1667, 0.8333, 0.2151], ["Ga", 0.0, 0.0, 0.2151], ["Ga", 0.1667, 0.3333, 0.2151], ["Ga", 0.3333, 0.6667, 0.2151], ["Ga", 0.3333, 0.1667, 0.2151], ["Ga", 0.5, 0.5, 0.2151], ["Ga", 0.6667, 0.8333, 0.2151], ["Ga", 0.5, 0.0, 0.2151], ["Ga", 0.6667, 0.3333, 0.2151], ["Ga", 0.8333, 0.6667, 0.2151], ["Ga", 0.8333, 0.1667, 0.2151], ["N", 0.1667, 0.6667, 0.2284], ["N", 0.3333, 1.0, 0.2284], ["N", 0.1667, 0.1667, 0.2284], ["N", 0.3333, 0.5, 0.2284], ["N", 0.5, 0.8333, 0.2284], ["N", 0.5, 0.3333, 0.2284], ["N", 0.6667, 0.6667, 0.2284], ["N", 0.8333, 1.0, 0.2284], ["N", 0.6667, 0.1667, 0.2284], ["N", 0.8333, 0.5, 0.2284], ["N", 0.0, 0.8333, 0.2284], ["N", 1.0, 0.3333, 0.2284], ["H", 0.3333, 1.0, 0.2495], ["H", 0.1667, 0.1667, 0.2495], ["H", 0.3333, 0.5, 0.2495], ["H", 0.5, 0.8333, 0.2495], ["H", 0.6667, 0.6667, 0.2495], ["H", 0.6667, 0.1667, 0.2495], ["H", 0.8333, 0.5, 0.2495], ["H", 0.0, 0.8333, 0.2495], ["H", 1.0, 0.3333, 0.2495], ["O", 0.4137, 0.7957, 0.8165], ["O", 0.9354, 0.192, 0.8375], ["N", 0.0047, 0.8346, 0.6698], ["O", 0.9494, 0.4612, 0.9622], ["Ga", 0.5047, 0.668, 0.6881], ["O", 0.1865, 0.372, 0.7659], ["N", 0.8415, 0.1734, 0.6211], ["N", 0.7543, 0.4644, 0.9123], ["N", 0.933, 0.8854, 0.8092], ["O", 0.8158, 0.9795, 0.6711], ["O", 0.506, 0.3616, 0.6707], ["Al", 0.4993, 0.3456, 0.6341], ["Al", 0.0238, 0.5976, 0.8109], ["N", 0.3078, 0.0882, 0.7133], ["O", 0.294, 0.626, 0.7678], ["Ga", 0.8194, 0.3352, 0.773], ["O", 0.0052, 0.1934, 0.7216], ["Al", 0.8627, 0.1972, 0.7317], ["O", 0.7917, 0.3195, 0.8121], ["Ga", 0.7693, 0.8387, 0.7893], ["N", 0.5768, 0.1683, 0.91], ["O", 0.3411, 0.5063, 0.8138], ["O", 0.8037, 0.6273, 0.9622], ["Ga", 0.8944, 0.5746, 0.8854], ["Ga", 0.6586, 0.6747, 0.9503], ["Al", 0.5093, 0.5281, 0.8064], ["Ga", 0.329, 0.5151, 0.9484], ["Al", 0.9862, 0.6738, 0.6858], ["Ga", 0.8457, 0.839, 0.6883], ["Ga", 0.0074, 0.3366, 0.6356], ["O", 0.6756, 0.1494, 0.67], ["N", 0.6221, 0.8415, 0.7684], ["Al", 0.8612, 0.9965, 0.9462], ["Al", 0.0807, 0.1764, 0.8407], ["O", 0.6479, 0.6583, 0.9117], ["O", 0.1504, 0.8219, 0.6186], ["Ga", 0.4298, 0.8038, 0.7784], ["Ga", 0.5058, 0.8402, 0.6351], ["N", 0.4545, 0.9511, 0.8582], ["O", 0.5341, 0.8493, 0.6727], ["Ga", 0.1559, 0.6664, 0.6322], ["Al", 0.1819, 0.5368, 0.6836], ["O", 0.3337, 0.6863, 0.6189], ["O", 0.4611, 0.6486, 0.726], ["O", 0.0073, 0.5166, 0.7767], ["O", 0.29, 0.3673, 0.715], ["O", 0.555, 0.389, 0.7202], ["Ga", 0.3251, 0.8965, 0.8307], ["O", 0.167, 0.5315, 0.7196], ["Ga", 0.9729, 0.8119, 0.7431], ["O", 0.9743, 0.9344, 0.7164], ["Al", 0.0046, 0.8371, 0.6325], ["O", 0.8572, 0.5787, 0.8203], ["Al", 0.1102, 0.9207, 0.8024], ["Al", 0.0484, 0.0271, 0.8956], ["Ga", 0.1402, 0.0022, 0.6936], ["N", 0.4888, 0.4935, 0.6201], ["O", 0.1516, 0.3716, 0.9616], ["Al", 0.3777, 0.2718, 0.7003], ["O", 0.6425, 0.8215, 0.8651], ["O", 0.873, 0.9463, 0.9092], ["Al", 0.1874, 0.0991, 0.9413], ["O", 0.0287, 0.0257, 0.9607], ["Ga", 0.4644, 0.9992, 0.8942], ["Al", 0.7577, 0.2991, 0.8998], ["Al", 0.3412, 0.4974, 0.6347], ["O", 0.8399, 0.3872, 0.8666], ["O", 0.1786, 0.1925, 0.8085], ["Ga", 0.2421, 0.6537, 0.8963], ["Al", 0.5263, 0.1619, 0.9467], ["Al", 0.612, 0.6911, 0.7468], ["N", 0.0052, 0.9995, 0.6202], ["Ga", 0.3813, 0.2178, 0.8097], ["O", 0.2597, 0.4998, 0.9122], ["O", 0.8741, 0.3621, 0.734], ["N", 0.7136, 0.851, 0.9617], ["Al", 0.2951, 0.5083, 0.7386], ["Al", 0.5384, 0.3797, 0.7567], ["Ga", 0.8419, 0.0063, 0.6332], ["Al", 0.8268, 0.5041, 0.6347], ["N", 0.9907, 0.4966, 0.6217], ["O", 0.6609, 0.6843, 0.8152], ["Al", 0.6539, 0.4938, 0.6908], ["Ga", 0.173, 0.1728, 0.6361], ["O", 0.6875, 0.395, 0.7738], ["Al", 0.9788, 0.327, 0.9468], ["Al", 0.245, 0.4998, 0.8442], ["Ga", 0.6727, 0.1771, 0.6342], ["Al", 0.2138, 0.2349, 0.7733], ["N", 0.6645, 0.3413, 0.6218], ["O", 0.4209, 0.3654, 0.8952], ["O", 0.8365, 0.7123, 0.8705], ["N", 0.0929, 0.4872, 0.8249], ["Al", 0.702, 0.4159, 0.8118], ["Ga", 0.5841, 0.4655, 0.9103], ["Al", 0.1247, 0.268, 0.6959], ["Ga", 0.3346, 0.0393, 0.7493], ["O", 0.2873, 0.0303, 0.8161], ["Al", 0.2592, 0.3507, 0.8957], ["O", 0.8749, 0.1555, 0.9616], ["Ga", 0.835, 0.7324, 0.8327], ["O", 0.1361, 0.778, 0.815], ["O", 0.1247, 0.6509, 0.6703], ["Al", 0.8038, 0.4769, 0.9493], ["N", 0.0764, 0.6667, 0.897], ["O", 0.3383, 0.648, 0.8645], ["N", 0.3711, 0.2216, 0.7682], ["O", 0.3423, 0.1902, 0.6201], ["O", 0.1895, 0.818, 0.9588], ["N", 0.9936, 0.6793, 0.7227], ["O", 0.6688, 0.8549, 0.6187], ["O", 0.6571, 0.3216, 0.9631], ["N", 0.4504, 0.9664, 0.7603], ["Al", 0.4917, 0.8091, 0.8518], ["Al", 0.9127, 0.3332, 0.8384], ["Ga", 0.0228, 0.5454, 0.7379], ["O", 0.9035, 0.3042, 0.915], ["O", 0.5191, 0.0026, 0.6193], ["O", 0.786, 0.1542, 0.766], ["O", 0.1306, 0.933, 0.7655], ["N", 0.1897, 0.1753, 0.6742], ["N", 0.3396, 0.8339, 0.9141], ["O", 0.862, 0.67, 0.6191], ["N", 0.4897, 0.5049, 0.9576], ["N", 0.173, 0.342, 0.621], ["Al", 0.3686, 0.8406, 0.9512], ["O", 0.1403, 0.9609, 0.9159], ["Al", 0.7444, 0.794, 0.8882], ["O", 0.0584, 0.3602, 0.6735], ["N", 0.6764, 0.6732, 0.6951], ["Al", 0.6789, 0.0105, 0.6845], ["O", 0.1495, 0.1916, 0.9145], ["O", 0.7047, 0.0433, 0.7197], ["Al", 0.1951, 0.4936, 0.7921], ["O", 0.3445, 0.6785, 0.9636], ["N", 0.5011, 0.0054, 0.9631], ["O", 0.8171, 0.5293, 0.6714], ["O", 0.0756, 0.0469, 0.8613], ["Al", 0.1592, 0.8137, 0.9214], ["O", 0.7909, 0.7451, 0.7563], ["N", 0.3422, 0.5651, 0.6681], ["O", 0.1981, 0.3411, 0.8612], ["N", 0.5295, 0.3848, 0.8207], ["O", 0.3481, 0.1598, 0.9582], ["Al", 0.6292, 0.0039, 0.7541], ["O", 0.5215, 0.5278, 0.7679]]}, "structure_after_r2scan": {"lattice_angstrom": [[9.567, 5.524, 0.0], [-9.567, 5.524, 0.0], [0.0, 0.0, 48.296]], "sites_fractional": [["Ga", 0.9963, 0.4974, 0.5814], ["Ga", 0.167, 0.836, 0.5796], ["Ga", 0.0024, 0.004, 0.5804], ["Ga", 0.1698, 0.3368, 0.5815], ["Ga", 0.3335, 0.67, 0.5784], ["Ga", 0.336, 0.1717, 0.5813], ["Ga", 0.5006, 0.5023, 0.5825], ["Ga", 0.6678, 0.835, 0.5801], ["Ga", 0.5024, 0.0025, 0.5807], ["Ga", 0.6655, 0.3356, 0.5814], ["Ga", 0.8341, 0.6678, 0.5802], ["Ga", 0.837, 0.1701, 0.5813], ["N", 0.1641, 0.6669, 0.5677], ["N", 0.3351, 0.0029, 0.5684], ["N", 0.1694, 0.1698, 0.5675], ["N", 0.3345, 0.5042, 0.5673], ["N", 0.5012, 0.836, 0.5672], ["N", 0.5012, 0.3354, 0.5673], ["N", 0.6685, 0.669, 0.568], ["N", 0.8345, 0.0023, 0.5674], ["N", 0.6686, 0.1695, 0.568], ["N", 0.8327, 0.5007, 0.5675], ["N", 0.0006, 0.8357, 0.5672], ["N", 0.0023, 0.3357, 0.5674], ["Ga", 0.1656, 0.666, 0.527], ["Ga", 0.334, 0.0011, 0.5274], ["Ga", 0.1673, 0.1674, 0.5273], ["Ga", 0.3336, 0.4998, 0.5272], ["Ga", 0.5006, 0.834, 0.5268], ["Ga", 0.5004, 0.3338, 0.5274], ["Ga", 0.6665, 0.6664, 0.5274], ["Ga", 0.8337, 0.0007, 0.5272], ["Ga", 0.6674, 0.1676, 0.5275], ["Ga", 0.833, 0.4997, 0.5272], ["Ga", 0.9996, 0.8336, 0.5269], ["Ga", 0.0006, 0.3336, 0.5273], ["N", 0.0, 0.5, 0.5139], ["N", 0.1667, 0.8333, 0.5139], ["N", 0.0, 0.0, 0.5139], ["N", 0.1667, 0.3333, 0.5139], ["N", 0.3333, 0.6667, 0.5139], ["N", 0.3333, 0.1667, 0.5139], ["N", 0.5, 0.5, 0.5139], ["N", 0.6667, 0.8333, 0.5139], ["N", 0.5, 0.0, 0.5139], ["N", 0.6667, 0.3333, 0.5139], ["N", 0.8333, 0.6667, 0.5139], ["N", 0.8333, 0.1667, 0.5139], ["Ga", 0.0, 0.5, 0.4734], ["Ga", 0.1667, 0.8333, 0.4734], ["Ga", 0.0, 0.0, 0.4734], ["Ga", 0.1667, 0.3333, 0.4734], ["Ga", 0.3333, 0.6667, 0.4734], ["Ga", 0.3333, 0.1667, 0.4734], ["Ga", 0.5, 0.5, 0.4734], ["Ga", 0.6667, 0.8333, 0.4734], ["Ga", 0.5, 0.0, 0.4734], ["Ga", 0.6667, 0.3333, 0.4734], ["Ga", 0.8333, 0.6667, 0.4734], ["Ga", 0.8333, 0.1667, 0.4734], ["N", 0.1667, 0.6667, 0.4601], ["N", 0.3333, 1.0, 0.4601], ["N", 0.1667, 0.1667, 0.4601], ["N", 0.3333, 0.5, 0.4601], ["N", 0.5, 0.8333, 0.4601], ["N", 0.5, 0.3333, 0.4601], ["N", 0.6667, 0.6667, 0.4601], ["N", 0.8333, 1.0, 0.4601], ["N", 0.6667, 0.1667, 0.4601], ["N", 0.8333, 0.5, 0.4601], ["N", 0.0, 0.8333, 0.4601], ["N", 1.0, 0.3333, 0.4601], ["Ga", 0.1667, 0.6667, 0.4196], ["Ga", 0.3333, 1.0, 0.4196], ["Ga", 0.1667, 0.1667, 0.4196], ["Ga", 0.3333, 0.5, 0.4196], ["Ga", 0.5, 0.8333, 0.4196], ["Ga", 0.5, 0.3333, 0.4196], ["Ga", 0.6667, 0.6667, 0.4196], ["Ga", 0.8333, 1.0, 0.4196], ["Ga", 0.6667, 0.1667, 0.4196], ["Ga", 0.8333, 0.5, 0.4196], ["Ga", 0.0, 0.8333, 0.4196], ["Ga", 1.0, 0.3333, 0.4196], ["N", 0.0, 0.5, 0.4064], ["N", 0.1667, 0.8333, 0.4064], ["N", 0.0, 0.0, 0.4064], ["N", 0.1667, 0.3333, 0.4064], ["N", 0.3333, 0.6667, 0.4064], ["N", 0.3333, 0.1667, 0.4064], ["N", 0.5, 0.5, 0.4064], ["N", 0.6667, 0.8333, 0.4064], ["N", 0.5, 0.0, 0.4064], ["N", 0.6667, 0.3333, 0.4064], ["N", 0.8333, 0.6667, 0.4064], ["N", 0.8333, 0.1667, 0.4064], ["Ga", 0.0, 0.5, 0.3658], ["Ga", 0.1667, 0.8333, 0.3658], ["Ga", 0.0, 0.0, 0.3658], ["Ga", 0.1667, 0.3333, 0.3658], ["Ga", 0.3333, 0.6667, 0.3658], ["Ga", 0.3333, 0.1667, 0.3658], ["Ga", 0.5, 0.5, 0.3658], ["Ga", 0.6667, 0.8333, 0.3658], ["Ga", 0.5, 0.0, 0.3658], ["Ga", 0.6667, 0.3333, 0.3658], ["Ga", 0.8333, 0.6667, 0.3658], ["Ga", 0.8333, 0.1667, 0.3658], ["N", 0.1667, 0.6667, 0.3526], ["N", 0.3333, 1.0, 0.3526], ["N", 0.1667, 0.1667, 0.3526], ["N", 0.3333, 0.5, 0.3526], ["N", 0.5, 0.8333, 0.3526], ["N", 0.5, 0.3333, 0.3526], ["N", 0.6667, 0.6667, 0.3526], ["N", 0.8333, 1.0, 0.3526], ["N", 0.6667, 0.1667, 0.3526], ["N", 0.8333, 0.5, 0.3526], ["N", 0.0, 0.8333, 0.3526], ["N", 1.0, 0.3333, 0.3526], ["H", 0.3333, 1.0, 0.3315], ["H", 0.1667, 0.1667, 0.3315], ["H", 0.3333, 0.5, 0.3315], ["H", 0.5, 0.8333, 0.3315], ["H", 0.6667, 0.6667, 0.3315], ["H", 0.6667, 0.1667, 0.3315], ["H", 0.8333, 0.5, 0.3315], ["H", 0.0, 0.8333, 0.3315], ["H", 1.0, 0.3333, 0.3315], ["Ga", 0.995, 0.496, 0.0006], ["Ga", 0.1667, 0.8301, 0.9978], ["Ga", 0.0019, 0.0, 1.0], ["Ga", 0.1621, 0.3343, 0.0002], ["Ga", 0.3356, 0.6667, 0.0024], ["Ga", 0.3356, 0.1635, 0.9988], ["Ga", 0.4959, 0.4952, 0.998], ["Ga", 0.6699, 0.8352, 0.9994], ["Ga", 0.5022, 0.9995, 0.0006], ["Ga", 0.6642, 0.3283, 0.002], ["Ga", 0.8279, 0.6629, 0.0004], ["Ga", 0.8332, 0.1599, 0.0002], ["N", 0.1634, 0.6633, 0.0127], ["N", 0.3284, 0.9964, 0.0134], ["N", 0.1699, 0.1691, 0.0119], ["N", 0.3309, 0.4966, 0.0134], ["N", 0.5027, 0.8327, 0.0143], ["N", 0.4973, 0.3301, 0.013], ["N", 0.6622, 0.6622, 0.0134], ["N", 0.8378, 0.9996, 0.0143], ["N", 0.6709, 0.1656, 0.014], ["N", 0.8308, 0.498, 0.0139], ["N", 0.9999, 0.8305, 0.0115], ["N", 0.9961, 0.3307, 0.0137], ["Ga", 0.166, 0.6667, 0.0535], ["Ga", 0.3323, 0.9995, 0.0534], ["Ga", 0.1677, 0.1673, 0.0531], ["Ga", 0.3336, 0.4994, 0.0537], ["Ga", 0.5013, 0.8338, 0.054], ["Ga", 0.499, 0.3332, 0.0534], ["Ga", 0.6655, 0.6661, 0.0533], ["Ga", 0.8336, 0.9998, 0.054], ["Ga", 0.6676, 0.1663, 0.054], ["Ga", 0.833, 0.5, 0.054], ["Ga", 0.0004, 0.833, 0.053], ["Ga", 0.9993, 0.3328, 0.0538], ["N", 0.0, 0.5, 0.067], ["N", 0.1667, 0.8333, 0.067], ["N", 0.0, 0.0, 0.067], ["N", 0.1667, 0.3333, 0.067], ["N", 0.3333, 0.6667, 0.067], ["N", 0.3333, 0.1667, 0.067], ["N", 0.5, 0.5, 0.067], ["N", 0.6667, 0.8333, 0.067], ["N", 0.5, 0.0, 0.067], ["N", 0.6667, 0.3333, 0.067], ["N", 0.8333, 0.6667, 0.067], ["N", 0.8333, 0.1667, 0.067], ["Ga", 0.0, 0.5, 0.1076], ["Ga", 0.1667, 0.8333, 0.1076], ["Ga", 0.0, 0.0, 0.1076], ["Ga", 0.1667, 0.3333, 0.1076], ["Ga", 0.3333, 0.6667, 0.1076], ["Ga", 0.3333, 0.1667, 0.1076], ["Ga", 0.5, 0.5, 0.1076], ["Ga", 0.6667, 0.8333, 0.1076], ["Ga", 0.5, 0.0, 0.1076], ["Ga", 0.6667, 0.3333, 0.1076], ["Ga", 0.8333, 0.6667, 0.1076], ["Ga", 0.8333, 0.1667, 0.1076], ["N", 0.1667, 0.6667, 0.1208], ["N", 0.3333, 1.0, 0.1208], ["N", 0.1667, 0.1667, 0.1208], ["N", 0.3333, 0.5, 0.1208], ["N", 0.5, 0.8333, 0.1208], ["N", 0.5, 0.3333, 0.1208], ["N", 0.6667, 0.6667, 0.1208], ["N", 0.8333, 1.0, 0.1208], ["N", 0.6667, 0.1667, 0.1208], ["N", 0.8333, 0.5, 0.1208], ["N", 0.0, 0.8333, 0.1208], ["N", 1.0, 0.3333, 0.1208], ["Ga", 0.1667, 0.6667, 0.1613], ["Ga", 0.3333, 1.0, 0.1613], ["Ga", 0.1667, 0.1667, 0.1613], ["Ga", 0.3333, 0.5, 0.1613], ["Ga", 0.5, 0.8333, 0.1613], ["Ga", 0.5, 0.3333, 0.1613], ["Ga", 0.6667, 0.6667, 0.1613], ["Ga", 0.8333, 1.0, 0.1613], ["Ga", 0.6667, 0.1667, 0.1613], ["Ga", 0.8333, 0.5, 0.1613], ["Ga", 0.0, 0.8333, 0.1613], ["Ga", 1.0, 0.3333, 0.1613], ["N", 0.0, 0.5, 0.1746], ["N", 0.1667, 0.8333, 0.1746], ["N", 0.0, 0.0, 0.1746], ["N", 0.1667, 0.3333, 0.1746], ["N", 0.3333, 0.6667, 0.1746], ["N", 0.3333, 0.1667, 0.1746], ["N", 0.5, 0.5, 0.1746], ["N", 0.6667, 0.8333, 0.1746], ["N", 0.5, 0.0, 0.1746], ["N", 0.6667, 0.3333, 0.1746], ["N", 0.8333, 0.6667, 0.1746], ["N", 0.8333, 0.1667, 0.1746], ["Ga", 0.0, 0.5, 0.2151], ["Ga", 0.1667, 0.8333, 0.2151], ["Ga", 0.0, 0.0, 0.2151], ["Ga", 0.1667, 0.3333, 0.2151], ["Ga", 0.3333, 0.6667, 0.2151], ["Ga", 0.3333, 0.1667, 0.2151], ["Ga", 0.5, 0.5, 0.2151], ["Ga", 0.6667, 0.8333, 0.2151], ["Ga", 0.5, 0.0, 0.2151], ["Ga", 0.6667, 0.3333, 0.2151], ["Ga", 0.8333, 0.6667, 0.2151], ["Ga", 0.8333, 0.1667, 0.2151], ["N", 0.1667, 0.6667, 0.2284], ["N", 0.3333, 1.0, 0.2284], ["N", 0.1667, 0.1667, 0.2284], ["N", 0.3333, 0.5, 0.2284], ["N", 0.5, 0.8333, 0.2284], ["N", 0.5, 0.3333, 0.2284], ["N", 0.6667, 0.6667, 0.2284], ["N", 0.8333, 1.0, 0.2284], ["N", 0.6667, 0.1667, 0.2284], ["N", 0.8333, 0.5, 0.2284], ["N", 0.0, 0.8333, 0.2284], ["N", 1.0, 0.3333, 0.2284], ["H", 0.3333, 1.0, 0.2495], ["H", 0.1667, 0.1667, 0.2495], ["H", 0.3333, 0.5, 0.2495], ["H", 0.5, 0.8333, 0.2495], ["H", 0.6667, 0.6667, 0.2495], ["H", 0.6667, 0.1667, 0.2495], ["H", 0.8333, 0.5, 0.2495], ["H", 0.0, 0.8333, 0.2495], ["H", 1.0, 0.3333, 0.2495], ["O", 0.4084, 0.7917, 0.8165], ["O", 0.9287, 0.1866, 0.8385], ["N", 0.0029, 0.8323, 0.6698], ["O", 0.9446, 0.4558, 0.9626], ["Ga", 0.5042, 0.6675, 0.6879], ["O", 0.1825, 0.3702, 0.7656], ["N", 0.8416, 0.1728, 0.6213], ["N", 0.7507, 0.4605, 0.9119], ["N", 0.9297, 0.8837, 0.8095], ["O", 0.8148, 0.9798, 0.6711], ["O", 0.5018, 0.3573, 0.6706], ["Al", 0.4979, 0.3425, 0.6342], ["Al", 0.0189, 0.5935, 0.8103], ["N", 0.3057, 0.0854, 0.7129], ["O", 0.2915, 0.6243, 0.7676], ["Ga", 0.8148, 0.3317, 0.7727], ["O", 0.0025, 0.1917, 0.7217], ["Al", 0.8589, 0.1943, 0.7315], ["O", 0.7862, 0.3145, 0.8119], ["Ga", 0.7664, 0.8365, 0.7895], ["N", 0.5724, 0.1657, 0.9099], ["O", 0.3371, 0.5038, 0.8139], ["O", 0.7992, 0.6214, 0.9624], ["Ga", 0.8908, 0.5705, 0.8848], ["Ga", 0.6558, 0.6709, 0.9499], ["Al", 0.5048, 0.524, 0.8068], ["Ga", 0.3267, 0.5139, 0.948], ["Al", 0.9827, 0.6712, 0.6859], ["Ga", 0.8423, 0.8357, 0.6877], ["Ga", 0.0072, 0.3364, 0.6358], ["O", 0.6774, 0.151, 0.6702], ["N", 0.6176, 0.8399, 0.769], ["Al", 0.8599, 0.9934, 0.9462], ["Al", 0.0756, 0.1727, 0.8404], ["O", 0.6446, 0.6545, 0.9115], ["O", 0.1484, 0.8211, 0.6186], ["Ga", 0.4256, 0.8021, 0.7784], ["Ga", 0.5035, 0.8386, 0.6355], ["N", 0.4472, 0.9474, 0.8581], ["O", 0.5332, 0.8497, 0.6729], ["Ga", 0.1557, 0.667, 0.6326], ["Al", 0.1806, 0.5371, 0.6837], ["O", 0.3324, 0.6892, 0.6186], ["O", 0.4603, 0.6453, 0.7259], ["O", 0.002, 0.5135, 0.7763], ["O", 0.2869, 0.3655, 0.7147], ["O", 0.5514, 0.3872, 0.72], ["Ga", 0.3212, 0.8944, 0.8299], ["O", 0.1647, 0.5303, 0.7195], ["Ga", 0.9668, 0.808, 0.7429], ["O", 0.9688, 0.9311, 0.7162], ["Al", 0.0025, 0.8356, 0.6327], ["O", 0.8521, 0.5733, 0.8203], ["Al", 0.1048, 0.9154, 0.8018], ["Al", 0.0451, 0.0244, 0.8955], ["Ga", 0.137, 0.0001, 0.6939], ["N", 0.489, 0.4921, 0.6204], ["O", 0.1494, 0.3712, 0.962], ["Al", 0.3744, 0.2685, 0.7004], ["O", 0.6356, 0.819, 0.8658], ["O", 0.8698, 0.9415, 0.9094], ["Al", 0.1851, 0.0975, 0.941], ["O", 0.0278, 0.0244, 0.961], ["Ga", 0.4597, 0.9977, 0.8937], ["Al", 0.7534, 0.2948, 0.8994], ["Al", 0.341, 0.4934, 0.6353], ["O", 0.8376, 0.3844, 0.8665], ["O", 0.1744, 0.1933, 0.8084], ["Ga", 0.2377, 0.6521, 0.8959], ["Al", 0.5225, 0.1593, 0.9464], ["Al", 0.6053, 0.6882, 0.7483], ["N", 0.0033, 0.998, 0.6203], ["Ga", 0.3751, 0.2144, 0.8093], ["O", 0.2542, 0.4964, 0.9123], ["O", 0.8696, 0.3588, 0.7335], ["N", 0.7149, 0.8472, 0.9622], ["Al", 0.2922, 0.5064, 0.7385], ["Al", 0.5329, 0.3764, 0.7565], ["Ga", 0.8403, 0.005, 0.6334], ["Al", 0.826, 0.5031, 0.6349], ["N", 0.9905, 0.4963, 0.6219], ["O", 0.6565, 0.6811, 0.8152], ["Al", 0.6502, 0.4907, 0.6905], ["Ga", 0.1705, 0.1703, 0.6363], ["O", 0.6813, 0.3898, 0.7735], ["Al", 0.9766, 0.3239, 0.9467], ["Al", 0.2396, 0.4959, 0.8438], ["Ga", 0.6727, 0.1763, 0.6344], ["Al", 0.2082, 0.2321, 0.773], ["N", 0.6639, 0.3399, 0.6219], ["O", 0.4142, 0.3613, 0.8964], ["O", 0.8309, 0.707, 0.8703], ["N", 0.0877, 0.4828, 0.8246], ["Al", 0.6959, 0.4102, 0.8114], ["Ga", 0.5829, 0.4627, 0.9087], ["Al", 0.1216, 0.2662, 0.6961], ["Ga", 0.3299, 0.0369, 0.7491], ["O", 0.2803, 0.027, 0.8161], ["Al", 0.253, 0.3478, 0.8955], ["O", 0.8746, 0.1528, 0.962], ["Ga", 0.8309, 0.7275, 0.8322], ["O", 0.1308, 0.7737, 0.8149], ["O", 0.1223, 0.65, 0.6704], ["Al", 0.8004, 0.4725, 0.9488], ["N", 0.0698, 0.6602, 0.8982], ["O", 0.3333, 0.6439, 0.8645], ["N", 0.3653, 0.219, 0.7681], ["O", 0.3407, 0.1888, 0.6201], ["O", 0.1867, 0.8163, 0.9591], ["N", 0.9884, 0.6757, 0.7227], ["O", 0.6667, 0.8544, 0.6188], ["O", 0.6536, 0.3187, 0.9631], ["N", 0.4475, 0.9662, 0.7608], ["Al", 0.4861, 0.8065, 0.8515], ["Al", 0.9077, 0.3287, 0.8379], ["Ga", 0.0183, 0.5419, 0.7376], ["O", 0.8965, 0.2984, 0.9154], ["O", 0.5193, 0.0023, 0.6195], ["O", 0.7837, 0.1515, 0.7659], ["O", 0.126, 0.928, 0.765], ["N", 0.1855, 0.1732, 0.6742], ["N", 0.3351, 0.8318, 0.914], ["O", 0.861, 0.6685, 0.6191], ["N", 0.4858, 0.5052, 0.9585], ["N", 0.1725, 0.341, 0.6211], ["Al", 0.3654, 0.8386, 0.9509], ["O", 0.137, 0.9588, 0.9161], ["Al", 0.7405, 0.7902, 0.8878], ["O", 0.0572, 0.3602, 0.6735], ["N", 0.674, 0.6689, 0.6925], ["Al", 0.6778, 0.0104, 0.6846], ["O", 0.144, 0.1891, 0.9147], ["O", 0.7014, 0.0399, 0.7198], ["Al", 0.1924, 0.4917, 0.7918], ["O", 0.3431, 0.6777, 0.9637], ["N", 0.4981, 0.0034, 0.9631], ["O", 0.8151, 0.5253, 0.6714], ["O", 0.0729, 0.0454, 0.8614], ["Al", 0.155, 0.8107, 0.9214], ["O", 0.7848, 0.7415, 0.7562], ["N", 0.3407, 0.5667, 0.6678], ["O", 0.193, 0.3381, 0.8612], ["N", 0.5245, 0.3799, 0.8212], ["O", 0.3446, 0.1571, 0.9586], ["Al", 0.6255, 0.0014, 0.7542], ["O", 0.5159, 0.5237, 0.7683]]}, "definitions": "The barrier for holes is the channel's valence edge less the insulator's, and that for electrons is the insulator's conduction edge less the channel's. By our own rule, the glass's valence edge passes over one filled level for every 20 anions, which in oxides usually puts it 0.2 to 0.7 eV under the highest, and with nitrogen can put it further. Its conduction edge passes over up to as many empty levels that are spread over fewer than ten atoms.", "run_times": ["r²SCAN and HSE06 on the channel's crystal (4 atoms): 11 s on 16 vCPUs (Intel Xeon).", "melt, quench and vibrations of the glass with PET-MAD, 6 runs (127 atoms): 2,342 to 5,694 s each on 4 vCPUs (AMD EPYC).", "r²SCAN relaxation of the glass in the DFT code, 6 runs (127 atoms): 128 to 380 s each on 16 vCPUs (AMD EPYC, Intel Xeon).", "levels of the glass in the DFT code, once with HSE06 and twice with dielectric-dependent PBE0, 6 runs (127 atoms): 164 to 456 s each on 16 vCPUs (AMD EPYC, Intel Xeon).", "melt and quench of the insulator on the channel with PET-MAD, 10 runs (314 atoms): 1,234 to 1,702 s each on 16 vCPUs (AMD EPYC).", "r²SCAN relaxation of the stack in the DFT code, 10 runs (404 atoms): 405 to 1,304 s each on 16 vCPUs (Intel Xeon)."]}